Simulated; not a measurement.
{"formula": "ScAg3Au", "space_group": "Cm", "property": "plasma frequency and Fermi velocity", "method": {"name": "r²SCAN", "program": "The DFT code and BoltzTraP2 26.3.1", "known_error": "In our tests on 28 metals, its plasma frequencies missed the measured ones by 13% in the median and were mostly too high, most of all in the magnets Fe and FeSn, at 1.7 and 2.6 times the measured."}, "notes": ["BoltzTraP2 interpolated the bands from 694 irreducible k-points. The sums over the Fermi surface are at 300 K, without spin–orbit coupling. The plasma frequency is Drude's, unscreened. All electrons are taken to have one mean free path λ, which isn't calculated. Correlations that make electrons heavier are left out."], "structure": {"cell": {"a": 9.24, "b": 4.068, "c": 6.564, "beta": 134.12}, "sites": [["Sc", "2a", 0, 0, 0], ["Ag", "2a", 0.197, 0, 0.5894], ["Ag", "2a", 0.5925, 0, 0.7839], ["Ag", "2a", 0.7996, 0, 0.3936], ["Au", "2a", 0.3932, 0, 0.1805]], "relaxed_in": "r²SCAN", "starting_structure": "a calculated one from the Open Quantum Materials Database"}, "values": {"plasma_frequency_eV": 4.32, "rms_fermi_velocity_1e5_m_per_s": 6.14, "resistivity_times_mean_free_path_1e-16_ohm_m2": 17.2, "lowest_plasma_frequency_eV": 4.29, "highest_plasma_frequency_eV": 4.35, "resistivity_times_mean_free_path_along_best_axis_1e-16_ohm_m2": 16.2, "resistivity_times_mean_free_path_along_worst_axis_1e-16_ohm_m2": 18.4}, "ground_state": {"method": "r²SCAN", "program": "dft", "energy_above_hull_meV_per_atom": 44, "magnetic_order": "none"}, "notes_on_the_results": {"notes": ["The plasma frequency is 4.35 eV along b, 4.32 at 13° from the normal to the bc plane and 4.29 at 13° from c, with a root mean square of 4.32. On their own k-mesh, these sums have 0.34 states per eV and atom at the Fermi level.", "The resistivity times λ is 16.2 × 10⁻¹⁶ Ω m² along b, 17.1 at 14° from a and 18.4 at 14° from the normal to the ab plane, with a harmonic mean of 17.2."]}, "run_times": {"this_property": ["r²SCAN single point with band energies, 2 runs (5 atoms, 500 k-points): 29 s (bands at 242 k-points) and 34 s (bands at 320 k-points) on 4 vCPUs (AMD EPYC).", "r²SCAN single point with band energies (5 atoms, 500 k-points, bands at 694 k-points): 14 s on 16 vCPUs (AMD EPYC).", "BoltzTraP2, band interpolation and Boltzmann transport, 2 runs (5 atoms, 4 bands): 6 s (242 irreducible k-points) and 8 s (694 irreducible k-points) on 4 vCPUs (AMD EPYC).", "Together these used 8.9 vCPU-minutes."]}}